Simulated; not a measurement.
{"formula": "TiNb3N4", "space_group": "Pm-3m", "property": "vacancy", "of": {"defect": "Nb vacancy", "charge": 0}, "method": {"name": "r²SCAN supercell, relaxed in a fixed cell", "program": "dft", "known_error": "In 25 pure metals the vacancy's energy was 0.3 eV from the measured one on average and up to 1.1 eV off; no alloy or metallic compound was checked, and of magnetic compounds only two oxides, whose O vacancies were 0.3 and 0.9 eV too high."}, "structure": {"cell": {"a": 4.373}, "sites": [["Ti", "1a", 0, 0, 0], ["Nb", "3c", 0, 0.5, 0.5], ["N", "1b", 0.5, 0.5, 0.5], ["N", "3d", 0.5, 0, 0]], "relaxed_in": "r²SCAN", "starting_structure": "an ordered model of a disordered alloy, made by putting other elements into a structure from the Materials Project or the Crystallography Open Database and relaxing it with the learned potential PET-OMat"}, "values": {"formation_energy_with_its_atom_put_in_its_element_eV": null, "element_as": null, "change_of_net_moment_muB": null}, "ground_state": {"method": "r²SCAN", "program": "dft", "energy_above_hull_meV_per_atom": 178, "magnetic_order": "none"}, "notes_on_the_results": {"notes": ["Its energy isn't settled. The crystal itself has a lower form, into which the defect lets it relax. With the atom put back, the supercell of 72 atoms relaxes to 13 meV per atom under the crystal, or 0.96 eV in all. There N has moved furthest, by 0.22 Å, and to within 0.1 Å the space group is P-1. In a supercell of 72 atoms that repeats every 9.8 Å, the calculation gave 0.37 eV for the vacancy, against bcc Nb (space group Im-3m). The vacancy is set against the supercell relaxed without it, which lies 0.96 eV under the undistorted crystal. A lone vacancy's energy in this crystal may be very different, so nothing here counts as a value. A learned potential (PET-OMat) finds the crystal itself ready to distort, as DFT does, so DFT started from the undistorted crystal. Other minima weren't looked for, and one may be lower."]}, "run_times": {"this_property": ["The learned potential PET-OMat, relaxations of a supercell with a vacancy (71 atoms, 1 defect position): 32 s on 16 vCPUs (AMD EPYC).", "r²SCAN relaxation in a fixed cell, 2 runs (3×3×3 k-mesh): 82 s (72 atoms, 8 steps) and 2.3 min (71 atoms, 14 steps) on 16 vCPUs (AMD EPYC).", "r²SCAN single point, 5 runs: from 50 s (8 atoms, 1,944 k-points) to 3.8 min (72 atoms, 6×6×6 k-mesh) on 16 vCPUs, summing to 10 min.", "r²SCAN single point (8 atoms, 243 k-points): 19 s on 4 vCPUs (Intel Xeon 6975P-C).", "Together these used 3.8 vCPU-hours.", "Its runs, timed or not, include those on the perfect crystal, but not any shared ones behind its element's energy."]}}